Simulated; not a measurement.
{"material": "amorphous Ge₂₅Sb₁₆Se₅₉", "nominal_atomic_percent": {"Ge": 25.0, "Sb": 16.0, "Se": 59.0}, "how_its_cells_were_made": "A learned potential (a NEP) cooled 6 melts of about 100 atoms (starting temperature 1200 K) at 0.7 K/ps, under 0.3 GPa, and another, PET-MAD, annealed them. VASP, in r²SCAN+rVV10 without spin, then relaxed each glass's atoms and volume at 0 K. The melts were cooled under a load, which was chosen to bring six trial glasses near their measured densities. So fast a quench leaves more disorder than a real glass has, and the composition may really crystallise or unmix.", "cell": "Number 4 of 6. One cell's values scatter about the glass's.", "atoms_in_the_cell": {"Ge": 25, "Sb": 16, "Se": 59}, "structure": {"method": "A learned potential's quench, last relaxed in r²SCAN+rVV10 by our DFT code.", "cubic_cell_side_angstrom": 14.291, "positions_angstrom": {"Ge": [[5.16, 10.23, 12.85], [2.14, 12.37, 14.01], [7.21, 3.85, 9.82], [9.42, 5.84, 11.93], [13.99, 3.05, 6.79], [9.7, 0.96, 3.25], [9.7, 0.38, 6.48], [5.25, 11.01, 5.77], [2.55, 8.69, 6.95], [10.74, 9.28, 3.24], [1.93, 0.86, 4.91], [10.51, 3.39, 0.35], [12.86, 1.1, 1.85], [12.0, 7.18, 6.03], [5.85, 6.34, 2.88], [14.08, 6.82, 13.32], [7.86, 0.84, 9.37], [0.75, 4.11, 0.51], [2.47, 11.25, 3.38], [3.24, 7.27, 14.02], [13.18, 13.6, 7.26], [14.26, 8.75, 4.02], [8.73, 0.48, 14.22], [5.04, 10.5, 9.14], [4.38, 4.17, 1.2]], "Sb": [[7.92, 8.97, 0.86], [6.38, 2.01, 4.04], [1.72, 6.43, 9.35], [8.59, 7.31, 5.21], [10.56, 7.95, 9.54], [12.48, 14.13, 12.94], [4.16, 5.18, 10.38], [5.18, 14.2, 0.61], [12.87, 12.72, 4.71], [3.96, 3.7, 6.5], [12.55, 9.46, 10.99], [2.96, 2.8, 9.11], [9.58, 11.89, 9.39], [0.99, 13.4, 10.49], [0.16, 9.87, 6.48], [7.59, 9.69, 8.48]], "Se": [[7.11, 11.13, 13.87], [3.25, 14.21, 13.08], [8.95, 2.36, 5.39], [5.8, 1.91, 9.91], [3.11, 4.54, 13.56], [0.05, 1.09, 0.02], [4.12, 1.93, 2.09], [12.23, 8.32, 13.27], [1.65, 3.39, 5.17], [11.45, 0.77, 8.07], [7.57, 4.37, 12.1], [4.71, 11.79, 11.1], [10.25, 12.92, 5.0], [8.45, 13.56, 11.04], [10.25, 5.65, 6.36], [5.27, 7.94, 12.45], [7.37, 14.09, 3.12], [2.96, 9.14, 9.27], [7.75, 13.71, 7.49], [1.5, 12.0, 5.41], [6.49, 5.21, 0.9], [6.01, 8.69, 2.68], [13.74, 1.09, 10.87], [4.62, 8.73, 5.82], [10.68, 11.12, 11.67], [11.0, 9.4, 5.65], [13.83, 4.56, 12.67], [0.47, 6.51, 1.24], [11.08, 5.51, 10.27], [9.2, 2.79, 9.08], [0.57, 3.95, 9.0], [4.76, 11.98, 3.65], [2.07, 8.95, 2.9], [9.21, 10.79, 2.26], [7.59, 10.75, 6.05], [4.78, 1.2, 5.98], [0.84, 0.78, 7.32], [13.67, 11.96, 8.92], [8.76, 8.05, 11.53], [13.22, 7.56, 7.99], [12.18, 3.39, 2.05], [3.43, 10.45, 0.21], [13.36, 6.54, 4.21], [4.34, 12.19, 7.61], [1.37, 12.82, 1.94], [6.52, 1.23, 13.24], [8.62, 2.53, 1.48], [6.92, 5.38, 4.77], [0.29, 11.86, 12.55], [2.22, 6.35, 6.76], [10.28, 5.68, 14.16], [13.53, 0.95, 4.19], [10.52, 1.91, 12.78], [3.63, 5.48, 3.06], [9.79, 7.13, 2.87], [1.63, 7.83, 12.21], [6.1, 5.52, 8.58], [11.43, 13.62, 1.42], [12.86, 9.82, 2.38]]}}, "density": {"method": "The volume that VASP's r²SCAN+rVV10 gave after the learned potential's quench.", "known_error": "It was about 4% under the measured density in 32 chalcogenide glasses and films.", "g_per_cm3": 4.79}, "thermal_conductivity": {"method": "Calculated by the harmonic theory of Allen and Feldman, in r²SCAN+rVV10 without spin, by our plane-wave PAW DFT code. That relaxed the cell's atoms again at its volume, to 0.003 eV/Å, and found its force constants by perturbation theory, at 300 eV and Γ. They were interpolated to 4×4×4 wavevectors, with the long-ranged forces of the Born charges. A mode's diffusivity sums its couplings to the others by the heat flux, and we gave that sum's delta function a Gaussian's standard deviation of 0.38 meV, which is four spacings of the lower half of the modes. The modes have Bose–Einstein statistics, and the structure is frozen at every temperature. Anharmonicity, the long free paths of sound waves, any electrons' heat and a film's interfaces are left out.", "known_error": "It usually reads low, and it failed its check on changes. For about 35 chalcogenide glasses and films at room temperature, it gave a median of about 0.75 of the measured value, and 0.6 to 1.15 for eight in ten. Most bulk selenides read about 0.7, as did Ge₂Sb₂Te₅, the best-measured film, while one laboratory's films and two Te-rich glasses mostly read high. It followed the changes among bulk Ge–Ga–Se glasses, but among like tellurides it did worse than assuming none. Other temperatures are unchecked, and many such glasses soften or crystallise below 600 K.", "at_300_k_w_per_m_k": 0.162, "along_x_y_and_z_at_300_k_w_per_m_k": [0.183, 0.135, 0.167], "by_temperature_w_per_m_k": {"100 K": 0.145, "150 K": 0.155, "200 K": 0.159, "250 K": 0.161, "300 K": 0.162, "400 K": 0.163, "500 K": 0.164, "600 K": 0.164}}, "dielectric_response": {"method": "Perturbation theory in r²SCAN+rVV10 by our DFT code, on one shifted k-point, with the ions' part from the harmonic modes at Γ. One soft mode can dominate that part in a cell.", "known_error": "These weren't checked against measurements, and defect levels in a quenched cell's gap can inflate them. In 99 chalcogenide cells the electronic constant was a median 6% above that of a method in VASP, and the static one 9%.", "electronic_dielectric_constant": 9.06, "static_dielectric_constant": 18.6, "mean_born_charges_e": {"Ge": 2.46, "Sb": 2.39, "Se": -1.69}}, "run_times": ["r²SCAN+rVV10 relaxation, perturbation theory with a field and Allen–Feldman sums in our DFT code (100 atoms): 1,095 s on 16 vCPUs (AMD EPYC)."]}